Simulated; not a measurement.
{"material": "Fm-3m ZrO₂(111), distorted by relaxation, on Fm-3m Rh(111)", "what": "A dielectric film's permittivity, and the inverse capacitance of its ideal interface, calculated in r²SCAN+rVV10", "check_against_measurements": "The interface capacitance from this method failed its check against measurements, so it is only an ideal, abrupt interface's and shouldn't be taken for a real device's. On six measured capacitors it did worse than guessing, being about 60 m²/F too low for two of amorphous Al₂O₃, for which sapphire stood in, and from 7 too low to 9 too high for the others. The permittivities were far better than guessing, but also missed the bars that were set beforehand: the static one through a few crystals with soft modes, and the electronic one narrowly.", "cell": {"method": "Both lattices are from r²SCAN+rVV10 in VASP, and the electrode is strained to fit the film. This is the pair's smallest fit, whose faces needn't be those that would grow. The learned potential PET-MAD, with D3's dispersion, relaxed 32 placings and chose the endings and how the two lie. r²SCAN+rVV10 in our DFT code then relaxed the stack to 0.01 eV/Å, within any symmetry that it nearly had, and with the electrode's last 3 Å held where that potential left it. The DFT runs have no spin. It wasn't searched for unstable modes, and nothing tests whether the two would react.", "film": {"bulk_lattice_lengths_A": [5.081, 5.081, 5.081], "atoms": 96, "thickness_between_outer_atoms_A": 22.5, "plane_at_the_interface_before_relaxing": "4 O"}, "electrode": {"bulk_lattice_lengths_A": [3.795, 3.795, 3.795], "atoms": 35, "thickness_between_outer_atoms_A": 8.7, "plane_at_the_interface_before_relaxing": "7 Rh", "strain_in_the_plane": "+1.2% and +1.2%"}, "shortest_distance_across": "2.09 Å, from the electrode's Rh to the film's O"}, "warnings": ["Some of these results are doubtful; see the notes after them."], "definitions": "The permittivity is along the film's normal. For a film of thickness t, 1/C per area is t/(ε ε₀) plus this one interface's inverse capacitance, and a capacitor's other interface adds its own. t counts from where the film would begin if all its atoms had the density of its middle, and each Å by which that plane is moved into the film adds 11.29/ε m²/F. A negative value only means that the film acts thinner than t. The added oxide thickness is the same quantity in Å of SiO₂. The electrode's imperfect screening is included. A small part of that, the Fermi level's rise within its bands, was worked out from its levels outside the program. Here t counts from 1.41 Å above the electrode's highest atom. Our DFT code's own output counts t from the input's dielectric_boundary, midway between the two sides, and lacks that small part, so it prints another value.", "with_relaxed_ions": {"method": "r²SCAN+rVV10, on 4×4 k-points with 0.15 eV of Gaussian smearing. A charged sheet over the film draws in 3×10¹² electrons per cm², and the values come from a straight line through the potential's change in the film. The ions relax in its field, at 0 K, with the film free along its normal and in shear but clamped in its plane. Constant forces cancel those that the first relaxation left.", "program": "Our DFT code (PAW, 500 eV)", "known_error": "The permittivity was a median of 4% from measurements at room temperature, on 39 crystals, but four of the five measured above 30 came out 18 to 110% too high. The inverse capacitance failed its check, and in trials on about 40 stacks a thicker film, a tighter relaxation or an electrode's finer k-mesh moved it by up to 0.8 m²/F, but for one that then fell into another structure.", "warnings": ["Some of these results are doubtful; see the notes after them."], "errors_from_the_lines_bend_and_any_leak_alone": {"permittivity": 0.4, "inverse_capacitance_m2_per_F": 0.04}, "static_permittivity": 35.8, "inverse_interface_capacitance_m2_per_F": 0.6, "added_oxide_thickness_A": 0.2, "notes_on_the_results": {"warnings": ["The gate stack's results may be inaccurate because the permittivity varies by 1.1% near the middle of the film. Use a thicker film of one material.", "So high a permittivity rests on a soft mode, and is very sensitive to the lattice and the temperature."]}}, "with_frozen_ions": {"method": "r²SCAN+rVV10, on 4×4 k-points with 0.15 eV of Gaussian smearing. A charged sheet over the film draws in 3×10¹² electrons per cm², and the values come from a straight line through the potential's change in the film. The ions are frozen.", "program": "Our DFT code (PAW, 500 eV)", "known_error": "The permittivity was 5% too high on average, against 36 measured crystals. This inverse capacitance wasn't compared with measurements. A k-mesh twice as fine moved it by up to 0.3 m²/F on ten electrodes. VASP repeated it within 0.5 on five of the six stacks that had a value in both codes.", "errors_from_the_lines_bend_and_any_leak_alone": {"permittivity": 0.006, "inverse_capacitance_m2_per_F": 0.03}, "electronic_permittivity": 5.18, "inverse_interface_capacitance_m2_per_F": -0.2, "added_oxide_thickness_A": -0.1}, "bulk_crystal": {"method": "The dielectric response of the film's bulk crystal in r²SCAN+rVV10, along the film's normal, at 0 K and in a fixed cell", "program": "our DFT code", "known_error": "Against measurements, the electronic value was 5% too high on average (41 crystals). The static one was a median of 5% off (43), but up to 60% too high where a mode is soft, and over three times too high in rutile.", "pressure_at_this_lattice_GPa": -0.4, "static_permittivity": 37.8, "electronic_permittivity": 5.33}, "structure": {"about": "As relaxed above. The first 96 atoms are the film's.", "cell_in_the_plane_A": [[7.185, 0.0], [-3.593, 6.223]], "symbols": "O Zr O O Zr O O Zr O O Zr O O Zr O O Zr O O Zr O O Zr O O Zr O O Zr O O Zr O O Zr O O Zr O O Zr O O Zr O O Zr O O Zr O O Zr O O Zr O O Zr O O Zr O O Zr O O Zr O O Zr O O Zr O O Zr O O Zr O O Zr O O Zr O O Zr O O Zr O O Zr O Rh Rh Rh Rh Rh Rh Rh Rh Rh Rh Rh Rh Rh Rh Rh Rh Rh Rh Rh Rh Rh Rh Rh Rh Rh Rh Rh Rh Rh Rh Rh Rh Rh Rh Rh", "positions_A": "1.89 1.09 38.97; 0.00 2.10 38.20; -3.60 6.22 37.68; 0.00 1.93 36.02; 3.59 6.22 35.34; 1.96 1.13 34.50; 0.00 0.00 33.28; 1.79 1.04 32.35; 0.00 1.86 31.53; 1.94 1.12 30.08; 0.00 2.07 29.40; 0.00 0.00 28.88; 0.00 1.91 27.12; 0.00 0.00 26.42; 1.98 1.14 25.61; 0.00 0.00 24.39; 1.79 1.04 23.48; 0.00 1.86 22.65; 1.95 1.13 21.19; 0.00 2.05 20.50; 0.00 0.00 20.15; 0.01 1.82 18.19; 0.00 0.00 17.17; 2.06 1.14 16.68; 0.00 4.15 39.14; -1.78 5.17 38.20; -1.65 3.20 37.41; -1.93 5.26 36.02; 5.37 3.11 35.31; 0.00 4.15 34.79; 5.52 3.19 33.03; 0.00 4.15 32.35; -1.99 5.29 31.53; 0.00 4.15 30.31; -1.80 5.19 29.40; 5.57 3.22 28.57; -1.95 5.27 27.12; -1.80 3.11 26.43; 0.00 4.15 25.93; -1.65 3.20 24.15; 0.00 4.15 23.44; -1.99 5.30 22.65; 0.00 4.15 21.42; -1.83 5.20 20.50; -1.59 3.23 19.67; -2.03 5.30 18.19; -1.80 3.12 17.60; 0.00 4.15 17.06; 5.28 1.09 38.97; 3.59 2.07 38.29; 0.00 6.05 37.41; 3.59 2.07 36.22; 0.00 6.24 35.31; 5.22 1.13 34.50; 3.59 -0.16 33.03; 5.39 1.04 32.35; 3.59 2.07 31.84; 5.24 1.12 30.08; 3.59 2.07 29.38; 3.59 -0.21 28.57; 3.59 2.07 27.35; 3.59 0.00 26.43; 5.20 1.14 25.61; 3.59 -0.17 24.15; 5.38 1.04 23.48; 3.59 2.07 22.97; 5.23 1.13 21.19; 3.59 2.07 20.51; -0.01 5.99 19.67; 3.59 2.07 18.49; 0.00 6.21 17.60; 5.16 1.21 16.68; 3.59 4.03 38.97; 1.77 5.17 38.20; 1.64 3.20 37.41; 1.92 5.26 36.02; 1.80 3.11 35.31; 3.59 3.96 34.50; 1.65 3.19 33.03; 3.59 4.15 32.35; 1.98 5.29 31.53; 3.59 3.98 30.08; 1.79 5.19 29.40; 1.61 3.22 28.57; 1.94 5.27 27.12; 1.79 3.11 26.43; 3.59 3.94 25.61; 1.64 3.20 24.15; 3.59 4.15 23.48; 1.98 5.29 22.65; 3.59 3.97 21.19; 1.82 5.20 20.50; 1.59 3.24 19.67; 2.00 5.33 18.19; 1.78 3.11 17.60; 3.55 3.87 16.68; 5.64 0.30 6.00; 5.13 1.78 8.12; 4.09 0.59 10.28; 5.62 0.29 12.43; 5.16 1.74 14.66; -0.52 5.63 6.00; 2.56 0.89 8.12; -2.06 5.93 10.28; -0.53 5.65 12.46; 2.52 0.88 14.66; 1.54 3.85 6.00; 1.02 5.33 8.12; 0.00 4.15 10.26; 1.56 3.85 12.46; 1.02 5.32 14.55; 4.10 4.74 6.00; 7.18 0.00 8.12; 2.57 5.03 10.28; 4.12 4.73 12.43; 7.18 0.00 14.55; -1.03 2.96 6.00; -1.54 4.44 8.12; 4.62 3.25 10.28; -1.04 2.94 12.46; -1.54 4.45 14.55; 1.02 1.19 6.00; 0.51 2.67 8.12; -0.53 1.48 10.28; 1.03 1.21 12.43; 0.50 2.67 14.55; 3.59 2.07 6.00; 3.07 3.56 8.12; 2.05 2.38 10.28; 3.59 2.07 12.51; 3.09 3.60 14.66"}, "notes_on_the_results": {"warnings": ["In the film's middle, bonds have changed by 0.10 Å rms and the spacing by +0.9%. So it is no longer quite the named crystal."]}, "run_times": ["structure search with the learned potential PET-MAD and D3 (131 atoms): 310 s on 16 vCPUs (AMD EPYC).", "r²SCAN+rVV10 relaxation of the stack in our DFT code (131 atoms): 250 s on 16 vCPUs (AMD EPYC).", "r²SCAN+rVV10 gating of the stack with frozen ions in our DFT code (131 atoms): 280 s on 16 vCPUs (AMD EPYC).", "r²SCAN+rVV10 gating of the stack with relaxed ions in our DFT code (131 atoms): 550 s on 32 vCPUs (AMD EPYC).", "r²SCAN+rVV10 dielectric response of the bulk crystal in our DFT code (3 atoms): 14 s on 16 vCPUs (AMD EPYC)."]}